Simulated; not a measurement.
{"formula": "CsRb2H3", "space_group": "P-3m1", "property": "Bader charges", "method": {"name": "r²SCAN+rVV10, with Bader's analysis of the density", "program": "our DFT code", "known_error": "In our tests on over 100 crystals, our DFT code's and VASP's mean charges of an element differed by 0.01 e in the median, and by about 0.3 e at most, in perchlorates, where our DFT code's match a calculation with all the electrons."}, "notes": ["A Bader charge is not an oxidation state: in a salt it's usually smaller, and in an alloy it also counts how the atoms share the space.", "Our own script averages the atoms' charges, and gives any maximum of the density on a bond between two like atoms of a non-metal or metalloid to those atoms.", "The remaining notes are on the crystal's structure and ground state.", "The gap in r²SCAN+rVV10 is typically 20 to 30% too narrow, by our tests."], "values": {"mean_charges_e": {"Cs": 0.75, "Rb": 0.77, "H": -0.77}, "mean_basin_volumes_Å3": {"Cs": 41.3, "Rb": 32.1, "H": 20.5}}, "structure": {"cell": {"a": 4.274, "c": 10.552}, "sites": [["Cs", "1a", 0, 0, 0], ["Rb", "2d", "1/3", "2/3", 0.3394], ["H", "1b", 0, 0, 0.5], ["H", "2d", "1/3", "2/3", 0.8196]], "relaxed_in": "r²SCAN+rVV10", "starting_structure": "a calculated one from the Open Quantum Materials Database"}, "ground_state": {"method": "r²SCAN+rVV10", "program": "our DFT code", "energy_above_hull_meV_per_atom": 5, "magnetic_order": "none"}, "run_times": {"this_property": ["Our DFT code, r²SCAN+rVV10 single point with Bader charges (6 atoms, 243 k-points): 10 s on 4 vCPUs (Intel Xeon)."]}}